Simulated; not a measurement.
{"formula": "CuNb2S6", "space_group": "C2/m", "property": "plasma frequency and Fermi velocity", "method": {"name": "r²SCAN+rVV10", "program": "The DFT code and BoltzTraP2 26.3.1", "known_error": "In our tests on 28 metals, its plasma frequencies missed the measured ones by 13% in the median and were mostly too high, most of all in the magnets Fe and FeSn, at 1.7 and 2.6 times the measured."}, "notes": ["BoltzTraP2 interpolated the bands from 908 irreducible k-points. The sums over the Fermi surface are at 300 K, without spin–orbit coupling. The plasma frequency is Drude's, unscreened. All electrons are taken to have one mean free path λ, which isn't calculated. Correlations that make electrons heavier are left out."], "values": {"plasma_frequency_eV": 1.86, "rms_fermi_velocity_1e5_m_per_s": 2.54, "resistivity_times_mean_free_path_1e-16_ohm_m2": 40.8, "lowest_plasma_frequency_eV": 0.91, "highest_plasma_frequency_eV": 2.78, "resistivity_times_mean_free_path_along_best_axis_1e-16_ohm_m2": 20.4, "resistivity_times_mean_free_path_along_worst_axis_1e-16_ohm_m2": 135}, "structure": {"cell": {"a": 11.957, "b": 3.289, "c": 10.007, "beta": 117.84}, "sites": [["Cu", "2a", 0, 0, 0], ["Nb", "4i", 0.3147, 0, 0.7085], ["S", "4i", 0.01, 0, 0.2299], ["S", "4i", 0.2135, 0, 0.1242], ["S", "4i", 0.3429, 0, 0.464]], "relaxed_in": "r²SCAN+rVV10", "starting_structure": "a calculated one from the Alexandria database"}, "ground_state": {"method": "r²SCAN+rVV10", "program": "dft", "energy_above_hull_meV_per_atom": 74, "magnetic_order": "none"}, "notes_on_the_results": {"notes": ["The plasma frequency is 2.78 eV along b, 1.36 at 12° from the normal to the bc plane and 0.91 at 12° from c, with a root mean square of 1.86. On their own k-mesh, these sums have 0.40 states per eV and atom at the Fermi level.", "The resistivity times λ is 20.4 × 10⁻¹⁶ Ω m² along b, 58.6 normal to the bc plane and 135 along c, with a harmonic mean of 40.8."]}, "run_times": {"this_property": ["r²SCAN+rVV10 single point with band energies, 5 runs (9 atoms, 288 k-points): from 10 s (bands at 125 k-points) to 32 s (bands at 908 k-points) on 16 vCPUs (Intel Xeon), summing to 92 s.", "BoltzTraP2, band interpolation and Boltzmann transport, 3 runs (9 atoms, 3 bands): from 3 s (125 irreducible k-points) to 4 s (908 irreducible k-points) on 4 vCPUs (AMD EPYC), summing to 10 s.", "Together these used 25 vCPU-minutes."]}}